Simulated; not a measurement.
{"material": "amorphous Si₅₉Mg₂₄P₁₇ oxide", "family": "silicate glasses and oxynitrides", "design": {"base": "Si", "second": "Mg", "second_percent": 24, "third": "P", "third_percent": 17, "fourth": null, "fourth_percent": 0, "nitrogen": 0}, "nominal_atomic_percent": {"Mg": 8.44, "O": 64.85, "P": 5.98, "Si": 20.74}, "method": "One cell of this glass, which learned potentials quenched from the melt and DFT then relaxed. One cell's values scatter about the glass's. Springs kept the hot anions from pairing. So fast a quench leaves more disorder than a real glass has, and the composition may really crystallise or unmix. VASP then calculated the cells in r²SCAN+rVV10 at one k-point, without spin. A cell counts as relaxed if no force is over 0.15 eV/Å. A learned potential proposes how the ions follow a strain or a field, and directions in which it slides are pinned. That can leave one cell's modulus a fifth too high. The moduli are Voigt's averages, an upper bound. Neighbours are counted within 1.32 times the cation's usual distance to its three nearest anions, and their means are over the cations. The mean bond length averages each kind of bond's median. The formation energy is from the elements' crystals and molecules, whose runs had their own cutoff and k-meshes, with no correction. The electrons' responses are plain r²SCAN's. The spectrum is of independent electrons on a finer mesh, with the empty bands raised by HSE06's shift. Tauc's line is fitted where α is 30,000 to 200,000 per cm, and no gap is given where it ends well below the cells' lowest transitions. The index is at 633 nm, from ε∞ in a finite field, with that spectrum's dispersion.", "check_against_measurements": {"summary": "Against measurements on dense films and bulk glasses of oxides and oxynitrides, this method's mean error, and its root-mean-square error in a change, were: density 1% low and 5% (45 cases); Young's modulus 18% low and 21% (29 cases); index 1% high and 3% (34 cases); dielectric constant κ 3% low and 37% (76 cases); Tauc gap 13% low and 23% (31 cases, and 1 with no value). Over amorphous materials of all sorts, they were 1% high and 2% for 50 bond lengths, and 1% high and 13% for 53 coordination numbers. No formation energy or thermal conductivity was compared.", "properties": {"density": {"bar": "met", "least_change_taken_as_resolved": "12%"}, "Young's modulus": {"bar": "missed, with an error in a change of 21% (23% among films), against a bar of 11% and 64% for predicting no change", "least_change_taken_as_resolved": "26%"}, "refractive index": {"bar": "missed, with an error in a change of 4.1% among films, against a bar of 3.5% and 19% for predicting no change", "least_change_taken_as_resolved": "7%"}, "dielectric constant κ": {"bar": "missed, with an error in a change of 37% (45% among films), against a bar of 15% and 90% for predicting no change", "least_change_taken_as_resolved": "57%"}, "Tauc gap": {"bar": "missed, with an error in a change of 23%, against a bar of 9% and 39% for predicting no change", "least_change_taken_as_resolved": "26%"}, "mean bond length": {"bar": "missed, with an error in a change of 2.7% among films, against a bar of 2% and 22% for predicting no change", "least_change_taken_as_resolved": "4%"}, "mean coordination number": {"bar": "missed, with an error in a change of 13% (15% among films), against a bar of 10% and 69% for predicting no change", "least_change_taken_as_resolved": "17%"}}}, "atoms_in_the_cell": {"Mg": 8, "O": 65, "P": 6, "Si": 21}, "density_g_per_cm3": 2.557, "youngs_modulus_gpa": 80.926, "mean_coordination": 4.171, "mean_bond_length_angstrom": 1.712, "formation_energy_ev_per_atom": -2.863, "static_dielectric_constant": 5.24, "refractive_index": 1.536, "tauc_gap_ev": 6.986, "bulk_modulus_gpa": 49.864, "shear_modulus_gpa": 32.91, "electronic_dielectric_constant": 2.331, "hse06_gap_between_levels_at_gamma_ev": 5.807, "failures": [], "structure_from_the_learned_potential": {"cubic_cell_side_angstrom": 10.937, "positions_angstrom": {"Mg": [[4.538, 1.129, 5.37], [5.766, 5.269, 2.285], [1.329, 2.111, 3.045], [7.084, 8.162, 5.088], [10.2, 2.875, 8.855], [5.835, 3.82, 4.75], [7.662, 3.479, 7.455], [0.488, 4.828, 1.767]], "O": [[7.146, 1.78, 8.19], [5.18, 6.747, 1.282], [1.194, 4.14, 3.448], [1.482, 9.391, 6.264], [7.275, 0.538, 3.213], [9.595, 8.795, 1.183], [8.103, 6.648, 4.627], [3.069, 6.736, 5.483], [6.027, 0.237, 6.512], [1.668, 1.047, 9.373], [8.289, 10.588, 7.504], [8.811, 9.193, 9.611], [3.076, 9.042, 2.538], [0.998, 0.118, 4.292], [8.774, 1.181, 5.119], [1.139, 8.071, 1.094], [0.935, 10.563, 1.871], [2.138, 4.962, 0.896], [6.297, 10.526, 8.964], [7.771, 10.636, 0.672], [5.654, 4.113, 8.319], [10.329, 6.305, 2.12], [5.622, 1.311, 1.356], [9.793, 1.877, 10.457], [4.282, 4.968, 10.27], [0.072, 0.586, 6.628], [4.539, 10.651, 4.101], [4.57, 3.73, 1.578], [5.701, 6.745, 6.23], [0.104, 2.596, 5.004], [4.909, 8.825, 10.471], [1.108, 3.411, 9.029], [4.787, 3.056, 6.187], [3.684, 10.539, 8.781], [3.263, 5.017, 7.387], [9.276, 4.159, 0.515], [10.14, 8.59, 7.421], [7.517, 4.408, 5.714], [8.698, 4.2, 9.014], [2.732, 0.906, 6.112], [7.545, 8.116, 7.355], [5.245, 2.356, 3.745], [8.139, 9.699, 4.74], [9.636, 0.02, 3.131], [3.397, 2.578, 8.335], [10.9, 8.618, 3.376], [6.956, 4.78, 10.669], [9.007, 6.369, 10.291], [6.137, 6.512, 8.945], [9.696, 4.751, 4.513], [8.162, 2.144, 1.425], [9.485, 2.703, 7.098], [7.427, 4.615, 3.288], [5.6, 9.297, 2.03], [10.655, 2.649, 1.797], [2.598, 10.072, 0.074], [1.437, 7.076, 7.504], [1.238, 9.397, 8.864], [3.038, 1.723, 2.344], [4.961, 8.553, 7.866], [4.951, 5.435, 4.095], [2.925, 2.74, 10.708], [7.217, 8.092, 0.407], [0.998, 5.019, 5.961], [5.057, 8.099, 4.241]], "P": [[8.188, 5.154, 4.509], [8.425, 0.066, 4.1], [6.89, 0.39, 7.724], [8.513, 5.002, 10.304], [9.514, 2.58, 0.806], [2.241, 2.497, 9.357]], "Si": [[2.0, 9.399, 1.393], [6.075, 7.433, 7.647], [10.67, 7.803, 1.913], [10.076, 1.743, 6.006], [3.41, 4.195, 0.482], [4.952, 9.613, 9.089], [1.465, 0.044, 5.883], [4.241, 3.711, 7.502], [7.135, 0.845, 1.59], [4.59, 6.706, 4.962], [8.736, 9.091, 8.024], [2.172, 5.948, 6.591], [0.834, 8.588, 7.506], [4.512, 9.377, 3.242], [5.669, 8.172, 0.84], [8.375, 9.169, 0.232], [5.719, 5.115, 9.621], [4.547, 2.168, 2.331], [0.293, 4.219, 4.742], [2.258, 10.454, 9.507], [0.149, 10.195, 3.225]]}}, "structure_relaxed_by_dft": {"cubic_cell_side_angstrom": 10.929, "positions_angstrom": {"Mg": [[4.546, 1.127, 5.367], [5.779, 5.251, 2.281], [1.325, 2.124, 3.057], [7.065, 8.146, 5.061], [10.192, 2.885, 8.846], [5.839, 3.811, 4.744], [7.65, 3.478, 7.459], [0.486, 4.829, 1.793]], "O": [[7.136, 1.778, 8.194], [5.193, 6.734, 1.281], [1.207, 4.143, 3.464], [1.505, 9.39, 6.262], [7.276, 0.535, 3.201], [9.57, 8.79, 1.203], [8.093, 6.636, 4.608], [3.055, 6.716, 5.47], [6.024, 0.243, 6.509], [1.675, 1.058, 9.372], [8.279, 10.586, 7.495], [8.83, 9.192, 9.598], [3.069, 9.012, 2.524], [1.016, 0.115, 4.286], [8.753, 1.172, 5.119], [1.119, 8.052, 1.092], [0.926, 10.546, 1.865], [2.122, 4.971, 0.902], [6.294, 10.508, 8.952], [7.772, 10.639, 0.659], [5.658, 4.104, 8.326], [10.294, 6.292, 2.136], [5.621, 1.321, 1.343], [9.809, 1.894, 10.461], [4.275, 4.976, 10.269], [0.07, 0.575, 6.613], [4.518, 10.637, 4.1], [4.563, 3.728, 1.577], [5.697, 6.744, 6.212], [0.092, 2.584, 4.99], [4.891, 8.811, 10.456], [1.111, 3.413, 9.003], [4.812, 3.045, 6.188], [3.675, 10.53, 8.768], [3.276, 5.009, 7.382], [9.27, 4.165, 0.512], [10.139, 8.588, 7.39], [7.512, 4.412, 5.718], [8.688, 4.204, 9.013], [2.734, 0.935, 6.107], [7.546, 8.107, 7.352], [5.245, 2.347, 3.739], [8.119, 9.686, 4.731], [9.636, 0.015, 3.149], [3.406, 2.574, 8.34], [10.898, 8.603, 3.385], [6.955, 4.784, 10.672], [9.002, 6.375, 10.287], [6.134, 6.504, 8.933], [9.688, 4.742, 4.523], [8.17, 2.149, 1.429], [9.47, 2.698, 7.097], [7.428, 4.589, 3.293], [5.59, 9.292, 2.021], [10.647, 2.677, 1.811], [2.588, 10.058, 0.073], [1.447, 7.073, 7.508], [1.222, 9.403, 8.855], [3.027, 1.723, 2.338], [4.956, 8.544, 7.847], [4.95, 5.421, 4.083], [2.912, 2.758, 10.699], [7.205, 8.099, 0.38], [0.992, 4.998, 5.983], [5.047, 8.085, 4.225]], "P": [[8.184, 5.144, 4.508], [8.413, 0.06, 4.097], [6.883, 0.393, 7.721], [8.509, 5.012, 10.299], [9.515, 2.595, 0.813], [2.241, 2.503, 9.346]], "Si": [[1.99, 9.377, 1.386], [6.074, 7.425, 7.635], [10.646, 7.789, 1.922], [10.058, 1.735, 6.003], [3.397, 4.207, 0.489], [4.941, 9.602, 9.074], [1.477, 0.051, 5.879], [4.252, 3.7, 7.499], [7.135, 0.854, 1.579], [4.578, 6.692, 4.949], [8.74, 9.088, 8.009], [2.171, 5.935, 6.597], [0.841, 8.584, 7.497], [4.5, 9.365, 3.235], [5.662, 8.167, 0.83], [8.373, 9.168, 0.221], [5.715, 5.114, 9.625], [4.539, 2.164, 2.325], [0.291, 4.211, 4.752], [2.251, 10.451, 9.5], [0.158, 10.183, 3.229]]}}, "run_times": ["melt and quench on the learned potential PET-MAD-S 1.6 (with VASP's single points, to correct its pressure), 6 runs (100 to 102 atoms): 4,535 to 6,108 s each on 4 vCPUs (AMD EPYC).", "r²SCAN+rVV10 relaxation in VASP, 6 runs (100 to 102 atoms): 176 to 552 s each on 16 vCPUs (AMD EPYC, Intel Xeon).", "r²SCAN response to a field in VASP, 4 runs (100 to 102 atoms): 704 to 1,125 s each on 16 vCPUs (AMD EPYC, Intel Xeon).", "r²SCAN response to a field in VASP (again, by damped steps, as the Born charges had missed their sum rule), 2 runs (100 to 102 atoms): 773 to 914 s each on 16 vCPUs (Intel Xeon).", "r²SCAN+rVV10 force constants in VASP, 4 runs (100 to 102 atoms): 329 to 508 s each on 16 vCPUs (AMD EPYC, Intel Xeon).", "r²SCAN+rVV10 elastic constants in VASP, 6 runs (100 to 102 atoms): 524 to 1,371 s each on 16 vCPUs (AMD EPYC, Intel Xeon).", "HSE06 levels in VASP, 4 runs (100 to 102 atoms): 102 to 194 s each on 16 vCPUs (AMD EPYC, Intel Xeon).", "r²SCAN optical spectrum in VASP, 4 runs (100 to 102 atoms): 395 to 463 s each on 16 vCPUs (AMD EPYC, Intel Xeon)."]}